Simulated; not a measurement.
{"formula": "La2CoMnO6", "space_group": "C2/m", "property": "band gap and magnetic moments under pressure", "method": {"name": "r²SCAN+U (U = 2.3 eV on Co and 1.7 eV on Mn), from cells of slightly less and more volume with the shape and atoms relaxed, at 0 K", "program": "dft", "known_error": "In our tests of r²SCAN on nine mostly stiff crystals without moments, the gap's dE/d ln V was on average 1.0 eV from the measured one and its dE/dP 7 meV per GPa, though a soft crystal's error per GPa can be many times that, and those tests say nothing of a magnet's slopes."}, "notes": ["The remaining notes are on the crystal's structure and ground state.", "In our tests on oxides, the gap in r²SCAN with a U missed measured ones by 0.5 eV on average, and was about as often too wide as too narrow.", "r²SCAN+U can choose the wrong magnetic order, or give one to a crystal that really has none."], "caution": "Some of these results are doubtful; see the notes after them.", "structure": {"cell": {"a": 9.514, "b": 5.459, "c": 5.568, "beta": 125.38}, "sites": [["La", "4i", 0.2503, 0, 0.7454], ["Co", "2a", 0, 0, 0], ["Mn", "2d", 0, 0.5, 0.5], ["O", "4i", 0.2601, 0, 0.1859], ["O", "8j", 0.0406, 0.2567, 0.3008]], "relaxed_in": "r²SCAN+U (U = 2.3 eV on Co and 1.7 eV on Mn)", "starting_structure": "a calculated one from the Alexandria database"}, "values": {"gap_slope_with_pressure_meV_per_GPa": 5.7, "gap_slope_with_log_volume_eV": -0.99, "least_direct_gap_slope_with_log_volume_eV": -1.33, "log_moment_slope_with_log_volume": 0.21, "hydrostatic_bulk_modulus_GPa": 173}, "ground_state": {"method": "r²SCAN+U", "program": "dft", "energy_above_hull_meV_per_atom": 0, "band_gap_eV": 1.44, "magnetic_order": "ferromagnetic"}, "notes_on_the_results": {"notes": ["With 2% less and more volume (steps of 0.02 in ln V), and the shape and atoms relaxed, in the same magnetic order, the pressure changes by +3.63 and −3.29 GPa, which is a bulk modulus of 173 GPa. Each 1% of volume changes a by 0.34%, b by 0.34% and c by 0.26%, and the angles too.", "The r²SCAN+U gap changes by +21 meV when squeezed and by −18 meV when stretched, so dE/d ln V is −0.99 eV and dE/dP is 5.7 meV per GPa.", "The least direct gap changes by +23 meV when squeezed and by −30 meV when stretched, so its dE/d ln V is −1.33 eV and its dE/dP is 7.7 meV per GPa.", "The integral of the spin density's size, which is 0.64 μB per atom, changes by −0.40% when squeezed and by +0.43% when stretched, so d ln m/d ln V is 0.21. The net moment doesn't change.", "Its elastic constants didn't settle whether the structure is mechanically stable, and these results are for it with its symmetry kept.", "A slope of under 1 eV in the volume is within the method's error, so even its sign is unsure."]}, "run_times": {"this_property": ["r²SCAN+U relaxation in a fixed cell, 7 runs (10 atoms, 7×7×7 k-mesh, spin-polarised): from 11 s (1 step) to 1.9 min (4 steps) on 16 vCPUs, summing to 4.2 min.", "r²SCAN+U single point with band energies, 3 runs (10 atoms, 7×7×7 k-mesh, spin-polarised): from 9 s (bands at 83 k-points) to 12 s (bands at 69 k-points) on 16 vCPUs (AMD EPYC), summing to 31 s.", "Together these used 75 vCPU-minutes."]}}